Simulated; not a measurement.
{"formula": "C11H10N2O2", "space_group": "Cc", "property": "band gap", "method": {"name": "HSE06, without phonons or spin–orbit coupling, but for the values that name the coupling", "program": "dft", "known_error": "In our tests on crystals of molecules or rare-gas atoms, HSE06's gap was 2 to 4.6 eV narrower than our G₀W₀'s and 3.8 narrower than one measured band gap, though 0.3 above one edge of absorption."}, "notes": ["HSE06's band edges were sought on its k-mesh, at points where the ground state's bands lie at or near their edges, and where its own levels pointed to a narrower gap. So a place that symmetry doesn't fix is usually taken from those bands, and is only rough.", "Coordinates of k are in the reciprocal axes of the conventional cell."], "structure": {"cell": {"a": 8.408, "b": 18.766, "c": 6.94, "beta": 121.6}, "sites": [["C", "4a", 0, 0.0278, 0], ["C", "4a", -0.0133, 0.2083, 0.3874], ["C", "4a", 0.147, 0.4785, 0.3865], ["C", "4a", 0.2524, 0.4605, 0.9226], ["C", "4a", 0.2359, 0.4142, 0.4102], ["C", "4a", 0.2732, 0.0933, 0.1162], ["C", "4a", 0.3081, 0.1246, 0.9621], ["C", "4a", 0.3326, 0.123, 0.3265], ["C", "4a", 0.4021, 0.1899, 0.0177], ["C", "4a", 0.4263, 0.1877, 0.3785], ["C", "4a", 0.4607, 0.222, 0.226], ["H", "4a", -0.0192, 0.1922, 0.2333], ["H", "4a", 0.0307, 0.2269, 0.7706], ["H", "4a", 0.0034, 0.4812, 0.3426], ["H", "4a", 0.1297, 0.2034, 0.5307], ["H", "4a", 0.1923, 0.4078, 0.9057], ["H", "4a", 0.1635, 0.3638, 0.384], ["H", "4a", 0.2547, 0.1006, 0.7973], ["H", "4a", 0.302, 0.0964, 0.442], ["H", "4a", 0.3943, 0.3253, 0.9143], ["H", "4a", 0.4729, 0.2123, 0.5406], ["O", "4a", 0.1814, 0.0278, 0.0597], ["O", "4a", 0.4262, 0.219, 0.8557], ["N", "4a", 0.4306, 0.4627, 0.9804], ["N", "4a", 0.4137, 0.4102, 0.4662]], "relaxed_in": "r²SCAN+rVV10", "starting_structure": "a measured one from the Crystallography Open Database"}, "values": {"band_gap_eV": 4.18, "gap_type": "indirect", "valence_top_at": "near k = (0.27, 0, 0.33)", "conduction_bottom_at": "Γ", "least_direct_gap_eV": 4.24, "least_direct_gap_at": "near k = (0, 0.5, 0)", "band_gap_with_spin_orbit_eV": 4.18}, "ground_state": {"method": "r²SCAN+rVV10", "program": "dft", "energy_above_hull_meV_per_atom": 258, "band_gap_eV": 3.26, "magnetic_order": "none"}, "notes_on_the_results": {"notes": ["Spin–orbit coupling doesn't change the gap in r²SCAN on this structure, and so is taken not to change HSE06's.", "The remaining notes are on the crystal's structure and ground state.", "Its volume ends 7% smaller than in the measured structure from which it began. The calculation leaves out thermal and zero-point expansion."]}, "run_times": {"this_property": ["HSE06 single point with band energies (50 atoms, 12 k-points, bands at 6 k-points): 48 s on 16 vCPUs (Intel Xeon).", "r²SCAN single point (50 atoms, 20 k-points): 34 s on 4 vCPUs (Intel Xeon).", "r²SCAN single point (50 atoms, 90 k-points): 23 s on 16 vCPUs (Intel Xeon).", "r²SCAN single point with band energies, 2 runs (50 atoms, 20 k-points): 17 s (bands at 68 k-points) and 18 s (bands at 25 k-points) on 16 vCPUs.", "r²SCAN+SOC single point with band energies (50 atoms, 20 k-points, with a search for the band edges over many further k-points): 98 s on 16 vCPUs (Intel Xeon).", "Together these used 57 vCPU-minutes.", "Of these, the runs added for a study of the band edges with spin–orbit coupling (methods run: r²SCAN, r²SCAN+SOC) used 44 vCPU-minutes.", "A calculation may also rest on runs that weren't added for it."]}}